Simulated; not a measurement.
{"formula": "Ni4Ir2Pt3", "space_group": "C2/m", "property": "relaxed structure and formation energy", "method": {"name": "r²SCAN", "program": "dft", "known_error": "On magnetic metals in our tests, it missed measured formation enthalpies by 0.08 eV per atom and volumes by 2% on average. Its competing phases and elements may have used any of our builds. Put on one zero, their energies agreed within 0.13 meV per atom in nine of ten, but about one magnetic run in fifty ended in another state."}, "notes": ["A learned potential took the relaxation's first steps, and DFT finished it. No distortion of lower symmetry was looked for, except any that an order of spins or orbitals brings, so the crystal may be unstable against one.", "The values with spin–orbit coupling rest on a further run, with no atom moved and the spins started along c. All the others leave it out.", "The hull is built from a list of measured and predicted phases of these elements, in the same method. Most of those were relaxed by a learned potential and then loosely by DFT, which in a few left the potential's cell as it was.", "In our tests the cohesive energies of 22 transition metals missed by 0.4 eV per atom on average, and a compound carries its elements' errors in proportion.", "The states at the Fermi level are averaged over about 0.1 eV.", "A label such as Ni1 counts that element's sites, in the structure's order.", "The formation energy is relative to ferromagnetic fcc Ni, fcc Ir and fcc Pt.", "Our list of phases has no other structure of this formula, so none was compared.", "r²SCAN can give a metal moments that are too large, or that the real one lacks, and can choose the wrong order."], "values": {"formation_energy_eV_per_atom": -0.03, "energy_above_hull_meV_per_atom": 63, "cohesive_energy_eV_per_atom": 5.57, "band_gap_eV": 0.0, "states_at_fermi_level_per_eV_per_atom": 0.96, "unenhanced_sommerfeld_coefficient_mJ_per_K2_per_mol_of_atoms": 2.25, "density_g_per_cm3": 16.75, "volume_Å3_per_atom": 13.27, "magnetic_order": "ferromagnetic", "kind_of_order_is_decided_in_this_method": true, "net_moment_μB_per_formula_unit": 5.85, "formation_energy_with_spin_orbit_eV_per_atom": -0.031, "band_gap_with_spin_orbit_eV": 0.0, "states_at_fermi_level_with_spin_orbit_per_eV_per_atom": 1.01, "dimensions_of_bonding": 3, "is_polar": false, "nearest_neighbours_Å": {"Ni–Pt": 2.54, "Ni–Ir": 2.59}, "neighbours": {"Ni1": "3 Pt (1 at 2.54 and 2 at 2.66 Å), 3 Ir (2 at 2.59 and 1 at 2.65 Å) and 6 Ni (2 at 2.61, 2 at 2.67 and 2 at 2.69 Å) [cuboctahedron]", "Ni2": "6 Pt (2 at 2.56, 2 at 2.65 and 2 at 2.72 Å), 1 Ir at 2.60 Å and 5 Ni (2 at 2.61, 2 at 2.69 and 1 at 2.72 Å) [cuboctahedron]", "Ir": "4 Ni (2 at 2.59, 1 at 2.60 and 1 at 2.65 Å), 4 Ir (2 at 2.60 and 2 at 2.69 Å) and 4 Pt (2 at 2.70 and 2 at 2.77 Å) [cuboctahedron]", "Pt1": "4 Ni at 2.65 Å, 4 Pt (2 at 2.69 and 2 at 2.74 Å) and 4 Ir at 2.70 Å [cuboctahedron]", "Pt2": "7 Ni at 2.54 to 2.72 Å, 3 Pt (2 at 2.69 and 1 at 2.74 Å) and 2 Ir at 2.77 Å [cuboctahedron]"}, "lowest_mixture_of_other_formulas": [{"formula": "NiPt", "space_group": "P4/mmm", "share_of_atoms": 0.556, "formation_energy_eV_per_atom": -0.132, "structure_is_from": "the Materials Project"}, {"formula": "Ni3Pt", "space_group": "Pm-3m", "share_of_atoms": 0.222, "formation_energy_eV_per_atom": -0.09, "structure_is_from": "the Materials Project"}, {"formula": "Ir", "share_of_atoms": 0.222}], "energy_above_that_mixture_meV_per_atom": 63}, "structure": {"cell": {"a": 13.787, "b": 2.689, "c": 6.441, "beta": 90.15}, "sites": [["Ni", "4i", 0.2211, 0, 0.3319], ["Ni", "4i", 0.4411, 0, 0.6686], ["Ir", "4i", 0.3306, 0, 0.9944], ["Pt", "2a", 0, 0, 0], ["Pt", "4i", 0.1123, 0, 0.6502]], "relaxed_in": "r²SCAN", "before_relaxation": {"source": "a calculated one from the Alexandria database", "space_group": "C2/m", "cell": {"a": 13.94, "b": 2.702, "c": 6.481, "beta": 90.13}, "sites": [["Ni", "4i", 0.2206, 0, 0.3323], ["Ni", "4i", 0.4412, 0, 0.667], ["Ir", "4i", 0.3303, 0, 0.9939], ["Pt", "2a", 0, 0, 0], ["Pt", "4i", 0.1126, 0, 0.6535]]}}, "run_times": {"relaxation_and_ground_state": ["The learned potential PET-OMat, first guess at the structure, which DFT may not use (9 atoms): 9 s on 4 vCPUs (AMD EPYC).", "r²SCAN single point, 2 runs (9 atoms): 20 s (360 k-points, light settings) and 24 s (80 k-points, spin-polarised) on 4 vCPUs (Intel Xeon).", "r²SCAN single point, 50 runs (spin-polarised): from 9 s (9 atoms, 360 k-points, light settings) to 77 s (18 atoms, 200 k-points, light settings) on 16 vCPUs, summing to 25 min.", "r²SCAN relaxation, 5 runs (spin-polarised): from 13 s (9 atoms, 320 k-points, 5 steps) to 3.1 min (18 atoms, 432 k-points, 4 steps) on 16 vCPUs, summing to 5.5 min.", "r²SCAN single point with band energies (9 atoms, 864 k-points, bands at 496 k-points, spin-polarised): 46 s on 16 vCPUs (Intel Xeon).", "r²SCAN single point with density of states (9 atoms, 225 k-points, 1,800-point k-mesh for the density of states, spin-polarised): 25 s on 16 vCPUs (Intel Xeon).", "r²SCAN+SOC single point with density of states (9 atoms, 225 k-points, 1,800-point k-mesh for the density of states): 2.5 min on 16 vCPUs (Intel Xeon).", "Together these used 9.2 vCPU-hours."]}}